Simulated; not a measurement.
{"formula": "BiCdBr", "space_group": "Cm", "property": "refractive index and optical absorption", "method": {"name": "r²SCAN+rVV10 by independent particles, moved to HSE06's gap, without excitons, local fields, phonons or spin–orbit coupling", "program": "dft", "known_error": "In our test on PbTe, whose gap spin–orbit coupling nearly closes, this method falsely made it a solar cell of 28% efficiency."}, "notes": ["Local fields would lower the index and the absorption most for light polarised perpendicular to its layers. In our tests on four layered semiconductors, that index less the one within the layers was 0.2 to 0.6 too high, so a large birefringence may be half the real one, and a small one many times too small or of the wrong sign. If p, d or f levels of Bi form a band edge, spin–orbit coupling mixes them, which can brighten a weak or forbidden transition, though not one that parity forbids, and can shrink the spread between polarisations.", "The onsets share the error of HSE06's gap. In our tests on 56 compounds of Tl, Pb or Bi, HSE06 without spin–orbit coupling missed the measured gap by 0.5 eV on average, and was usually too wide.", "Coordinates of k are in the reciprocal axes of the conventional cell.", "The remaining notes are on the crystal's structure and ground state.", "The ground state's two gaps alone don't show whether spin–orbit coupling has inverted the bands.", "Without spin–orbit coupling, the gap in r²SCAN+rVV10 of a compound of Pb, Bi or Po can be far wider than the real one, as it is in PbTe and Bi₂Te₃.", "With spin–orbit coupling a gap in r²SCAN+rVV10 is usually too narrow, unless the bands are inverted, so it needn't be nearer the real one than the gap without."], "caution": "Some of these results are doubtful; see the notes after them.", "structure": {"cell": {"a": 13.326, "b": 4.3, "c": 7.707, "beta": 117.48}, "sites": [["Bi", "2a", 0, 0, 0], ["Bi", "2a", 0.3349, 0, 0.7779], ["Cd", "2a", 0.11, 0, 0.7607], ["Cd", "2a", 0.3383, 0, 0.4178], ["Br", "2a", 0.5588, 0, 0.4792], ["Br", "2a", 0.7678, 0, 0.1769]], "relaxed_in": "r²SCAN+rVV10", "starting_structure": "a calculated one from the Alexandria database"}, "values": {"refractive_index_at_long_wavelengths": 3.0, "electronic_permittivity": 9.02, "refractive_index_at_589_nm": 3.46, "refractive_index_at_589_nm_by_polarisation": {"nearly perpendicular to the ab plane": 3.15, "along b": 3.38, "at 8° from a": 3.85}, "birefringence_at_long_wavelengths": 0.304, "birefringence_at_589_nm": 0.701, "abbe_number": null, "onset_of_direct_absorption_at_1_per_μm_eV": 1.33, "onset_above_band_gap_eV": 0.4, "onset_of_direct_absorption_at_10_per_μm_eV": 1.85, "direct_absorption_at_589_nm_per_μm": 15, "efficiency_of_an_ideal_solar_cell_0.5_μm_thick_by_direct_absorption_percent": 20.3}, "ground_state": {"method": "r²SCAN+rVV10", "program": "dft", "energy_above_hull_meV_per_atom": 68, "magnetic_order": "none"}, "notes_on_the_results": {"notes": ["Spin–orbit coupling takes much of HSE06's gap, so this spectrum, which lacks it, may be far from the real one.", "Every transition is moved up by 0.26 eV, which makes the least direct gap 1.30 eV, as in HSE06. The band gap in HSE06 is 0.93 eV, and without phonons nothing is absorbed between the two.", "The transition across r²SCAN+rVV10's least direct gap, at a point near k = (0.65, 0, −0.05), is weak: its Kane energy 2|p|²/m is 0.81 eV, as a mean over polarisations. The first transition at that point whose mean Kane energy is 1 eV or more lies 0.39 eV higher.", "Some polarisation reaches 1 per μm at 1.30 eV, and at 1.42 eV all of them do, a spread of 0.11 eV. The first polarisation lies at 10° from a and the last along b, 90° apart.", "Up to 8 eV, the mean ε₂, smoothed by 0.1 eV, has a peak of 12 at 4.3 eV.", "Light of 589 nm lies above the direct gap, so the index there is the real part of a complex one, which we haven't tested and which can change fast with the wavelength. The mean index doesn't rise from 656 nm to 486, where it is 3.52 and 3.45, so it has no Abbe number.", "Sunlight (AM1.5G) offers 51.7 mA/cm² above the band gap of 0.93 eV, of which a film 500 nm thick on a mirror, with no reflection at its front, absorbs 34.8 by direct transitions. With only the radiative loss of a perfect absorber with that gap, a film's efficiency would be 20.3%. With so indirect a gap a real film also absorbs with a phonon's help, as silicon does, and could be far more efficient.", "Spin–orbit coupling, which is left out, narrows the least direct gap by 0.72 eV, and may move the onsets by as much. A solar cell's efficiency could be far from this one."]}, "run_times": {"this_property": ["HSE06 single point with band energies (6 atoms, 80 k-points, bands at 4 k-points): 60 s on 16 vCPUs (Intel Xeon).", "r²SCAN+rVV10 single point with independent-particle optics (6 atoms, 200 k-points, 100-point k-mesh for the optics, 77 bands, k·p interpolation between the k-points): 1.7 min on 4 vCPUs (Intel Xeon).", "r²SCAN+rVV10 single point with independent-particle optics (6 atoms, 200 k-points, 1 k-point for the optics, 11 empty bands): 82 s on 4 vCPUs (Intel Xeon).", "Together these used 28 vCPU-minutes."]}}